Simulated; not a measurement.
{"formula": "Rb5IO6", "space_group": "C2/m", "property": "Bader charges", "method": {"name": "r²SCAN, with Bader's analysis of the density", "program": "our DFT code", "known_error": "In our tests on over 100 crystals, our DFT code's and VASP's mean charges of an element differed by 0.01 e in the median, and by about 0.3 e at most, in perchlorates, where our DFT code's match a calculation with all the electrons."}, "notes": ["A Bader charge is not an oxidation state: in a salt it's usually smaller, and in an alloy it also counts how the atoms share the space.", "Our own script averages the atoms' charges, and gives any maximum of the density on a bond between two like atoms of a non-metal or metalloid to those atoms.", "The values leave out spin–orbit coupling.", "The remaining notes are on the crystal's structure and ground state.", "The gap in r²SCAN is typically 20 to 30% too narrow, by our tests."], "structure": {"cell": {"a": 6.769, "b": 11.513, "c": 6.485, "beta": 110.78}, "sites": [["Rb", "2a", 0, 0, 0], ["Rb", "4g", 0, 0.3312, 0], ["Rb", "4h", 0, 0.1657, 0.5], ["I", "2d", 0, 0.5, 0.5], ["O", "4i", 0.3317, 0, 0.6826], ["O", "8j", 0.1774, 0.3824, 0.683]], "relaxed_in": "r²SCAN", "starting_structure": "a calculated one from the Alexandria database"}, "values": {"mean_charges_e": {"Rb": 0.84, "I": 3.51, "O": -1.29}, "mean_basin_volumes_Å3": {"Rb": 26.1, "I": 8.9, "O": 16.2}}, "ground_state": {"method": "r²SCAN", "program": "our DFT code", "energy_above_hull_meV_per_atom": 0, "magnetic_order": "none"}, "run_times": {"this_property": ["Our DFT code, r²SCAN single point with Bader charges (12 atoms, 180 k-points): 27 s on 4 vCPUs (AMD EPYC)."]}}